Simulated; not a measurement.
{"formula": "NaTiF4", "space_group": "Pbcn", "property": "lattice thermal conductivity", "of": {"temperature_K": 600}, "method": {"name": "the phonons' Boltzmann equation with three-phonon, four-phonon and isotope scattering but none by spins, and wave-like tunnelling between branches, on forces from r²SCAN+U", "program": "The DFT code, phono3py 4.13 and FourPhonon 1.3, with our own scripts for the force constants", "known_error": "In our tests near 300 K, some in PBEsol, crystals that were too anharmonic for this method or had imaginary modes came out at 0.3 to 4 times the measured value."}, "notes": ["The forces are those of the antiferromagnetic state that was calculated, at 0 K. Heat that the spins carry is left out, and so is their scattering of phonons. That scattering would lower the lattice's part, above all where the spins are disordered. In our test at 300 K, MnF₂, MnO and MnTe, and NiO and Fe₂O₃ with a U, came out at 0.7 to 1.4 times their measured conductivities, but Cr₂O₃ at 3.4 times.", "An element's sites are numbered in the order in which the structure lists them.", "Wavevectors q are in the reciprocal axes of the conventional cell.", "The remaining notes are on the crystal's structure and ground state.", "In our tests on five chlorides and bromides, the gap in r²SCAN with a U was up to 1.5 eV too narrow. We have tested no fluoride, whose gap may be several eV too narrow.", "r²SCAN+U can choose the wrong magnetic order, or give one to a crystal that really has none.", "A U can give moments to a compound with one d electron that really has none, as it does the metal SrVO₃, and VO₂, whose ions really pair."], "caution": "Some of these results are doubtful; see the notes after them.", "structure": {"cell": {"a": 4.961, "b": 5.801, "c": 11.009}, "sites": [["Na", "4a", 0, 0, 0], ["Ti", "4c", 0, 0.3334, 0.25], ["F", "8d", 0.1794, 0.3097, 0.0991], ["F", "8d", 0.2447, 0.0757, 0.3159]], "relaxed_in": "r²SCAN+U (U = 1.4 eV on Ti)", "starting_structure": "a measured one from the Crystallography Open Database"}, "values": {"conductivity_W_per_m_K": null}, "ground_state": {"method": "r²SCAN+U", "program": "dft", "energy_above_hull_meV_per_atom": 0, "magnetic_order": "antiferromagnetic"}, "notes_on_the_results": {"notes": ["The conductivity isn't settled, since in displacements as large as thermal motion's at 600 K the cubic forces are 30.5% of the harmonic ones, and we trust force constants of the lattice at rest only up to 30%. The fitted force constants give no imaginary phonon.", "Its phonons' widths are on average 11.4% of their frequencies, where we trust this perturbation theory only up to 8%. Without four-phonon scattering, whose calculated rates are unsure once they are so high, the mean width would be 7.4%. The solution itself came to 1.50 W/(m K), as a mean over directions. That and the figures below may be far off, and count as no values. In our tests, crystals that were too anharmonic mostly came out at 0.4 to 0.9 times their measured conductivities, but CuI at 4 times. The force constants were fitted to the forces in 58 randomly displaced supercells, with Born charges found by perturbation theory with PBEsol+U, on the crystal as relaxed in that, with a U of 4 eV on Ti.", "By direction, the solution came to 1.56 W/(m K) along a, 1.88 along b and 1.07 along c.", "The heat capacity is 3.00 MJ/(m³ K). In displacements as large as classical thermal motion's, the cubic forces are 31% of the harmonic ones. The strongest bonds set that figure, which says little of a loosely held atom. Over all the modes, most of which carry little heat, the phonons' widths are on average 11.4% of their frequencies, and would be 7.4% without four-phonon scattering. Four-phonon collisions make 23% of the scattering of those that carry the heat.", "Half of the heat is carried by phonons below 64 cm⁻¹, and nine tenths below 383, in a spectrum that reaches 682. Half is carried by free paths of over 2.7 nm, in modes that hold 1.5% of the heat capacity. Half is carried by phonons that are faster than 2.7 km/s, and half by those that live longer than 1.2 ps. These medians follow whichever modes still carry the heat, so more scattering can raise them.", "By frequency, in steps of 50 cm⁻¹ from zero, the shares of the heat are 36, 31, 5, 4, 3, 2, 3, 7, 1 and 2%, with 5% above 500. By branch, counted from the lowest at each wavevector, the first 6 carry 23, 21, 11, 5, 3 and 2%, and the other 66 together 35%.", "These are the 8 modes with the largest shares of the heat on this mesh of 315 wavevectors, each with its number of equivalent wavevectors, its frequency, speed and lifetime, and their joint share: branch 1 at q = (1/9, 0, 1/5), ×4, 23 cm⁻¹, 2.4 km/s, 14 ps, 2.6%; branch 2 at q = (1/9, 0, 0), ×2, 30 cm⁻¹, 4.0 km/s, 7.9 ps, 2.5%; branch 2 at q = (0, 1/7, 0), ×2, 33 cm⁻¹, 3.9 km/s, 7.2 ps, 2.5%; branch 1 at q = (1/9, 1/7, 0), ×4, 24 cm⁻¹, 2.7 km/s, 8.8 ps, 2.2%; branch 1 at q = (1/9, 1/7, 1/5), ×8, 28 cm⁻¹, 3.0 km/s, 4.0 ps, 2.1%; branch 3 at q = (0, 1/7, 0), ×2, 43 cm⁻¹, 5.1 km/s, 3.6 ps, 2.1%; branch 1 at q = (0, 1/7, 1/5), ×4, 28 cm⁻¹, 2.7 km/s, 7.0 ps, 1.7%; branch 2 at q = (1/9, 0, 1/5), ×4, 33 cm⁻¹, 3.7 km/s, 3.8 ps, 1.7%. The modes nearest Γ also stand for the longer waves that the mesh misses, so their shares, and those of the lowest frequencies, depend on the mesh. The four-phonon rates are sampled at random, so the lifetime and share of a mode that is scattered mostly that way can be far off.", "It would be 18% higher without four-phonon scattering, the same with one isotope of each element, and the same by relaxation times, which treat every collision as resisting the flow. Tunnelling between modes gives 47% of it, or 0.70 W/(m K), which is left out of the shares of the heat above. Our own correction for the longest sound waves, which phono3py's mesh samples poorly, gives 6% of the conductivity. In grains of 100 nm, whose walls scatter every phonon, it is 1.44 W/(m K), or 96% as much. That includes 0.70 W/(m K) of tunnelling, which was calculated again with the walls' scattering added to the modes' widths. Of the heat in those grains, tunnelling aside, half is carried below 69 cm⁻¹ and nine tenths below 387, and the lowest three branches carry 52%. With tunnelling, the conductivity within such a grain is 1.49 W/(m K) along a, 1.80 along b and 1.04 along c. Tunnelling isn't calculated again for the mean values without four-phonon scattering and with one isotope of each element, but is held at 0.70 W/(m K).", "By the fitted force constants, the lowest optical mode at Γ is 47 cm⁻¹, with 71% of its kinetic energy on F (52% on F2 and 19% on F1) and 29% on Na; and the lowest mode of the waves that double the cell, at q = (0, 0, 1/2), is 33 cm⁻¹, moving the atoms mostly along b, with 55% of its kinetic energy on F (31% on F2 and 25% on F1), 30% on Ti and 15% on Na. Under 40 cm⁻¹ the fit can be off by tens of cm⁻¹, and can hide a weak instability. A mode can be low because its atoms are heavy, so these shares needn't show which atom is held most loosely.", "At 600 K its phonons are strongly damped. Heat then also shifts their frequencies, which is left out, and can change the value by a third or more.", "A separate calculation of its harmonic spectrum, by frozen waves, found no imaginary mode at its own wavevectors."]}, "run_times": {"this_property": ["Drawing of randomly displaced supercells: 2 s on 4 vCPUs (AMD EPYC).", "r²SCAN+U single point, 62 runs (spin-polarised): from 21 s (72 atoms, 4 k-points) to 2.5 min (120 atoms, 6 k-points) on 16 vCPUs, summing to 53 min.", "PBEsol+U single point, 5 runs (24 atoms, spin-polarised): from 11 s (18 k-points, light settings) to 64 s (120 k-points) on 4 vCPUs, summing to 2.6 min.", "PBEsol+U search for the lowest filling of the orbitals, 2 runs (24 atoms, 8 k-points, spin-polarised, light settings): 16 s to 2.2 min each on 4 vCPUs (Intel Xeon).", "PBEsol+U relaxation (24 atoms, 36 k-points, spin-polarised, 6 steps): 50 s on 4 vCPUs (Intel Xeon 6975P-C).", "PBEsol+U single point with band energies (24 atoms, 120 k-points, bands at 71 k-points, spin-polarised): 4 s on one H100 GPU.", "PBEsol+U single point with band energies (24 atoms, 120 k-points, bands at 16 k-points, spin-polarised): 74 s on 4 vCPUs (Intel Xeon Platinum 8259CL).", "PBEsol+U DFPT permittivity and Born charges with their ground state (24 atoms, 36 k-points, further k-points of its own for the field's response, spin-polarised): 50 s on 16 vCPUs (AMD EPYC).", "phono3py and FourPhonon, phonon Boltzmann transport with three-phonon scattering and randomly sampled four-phonon processes, after a fit of force constants to given forces (24 atoms, 315 three-phonon q-points): 7.4 min on 16 vCPUs (AMD EPYC).", "Together these used 17 vCPU-hours and 4 s of an H100."]}}